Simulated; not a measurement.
{"formula": "Sc6Co2Ag", "space_group": "Immm", "property": "Bader charges", "method": {"name": "r²SCAN, with Bader's analysis of the density", "program": "our DFT code", "known_error": "In our tests on over 100 crystals, our DFT code's and VASP's mean charges of an element differed by 0.01 e in the median, and by about 0.3 e at most, in perchlorates, where our DFT code's match a calculation with all the electrons."}, "notes": ["Sites are numbered by element in the order of the structure's list, and are given only where an element's atoms differ by 0.05 e or more.", "A Bader charge is not an oxidation state: in a salt it's usually smaller, and in an alloy it also counts how the atoms share the space.", "Our own script averages the atoms' charges, and gives any maximum of the density on a bond between two like atoms of a non-metal or metalloid to those atoms.", "Electrons between the atoms, as in an electride, count as an atom's unless the density has a maximum there.", "The remaining notes are on the crystal's structure and ground state.", "r²SCAN puts the magnetic metals Cr, Fe and Co too low in energy beside many of their compounds, so one that has been made can seem unstable, most of all where that element is among its competing phases.", "r²SCAN can give a metal moments that are too large, or that the real one lacks, and can choose the wrong order."], "caution": "The crystal's structure or ground state is in some doubt; see the notes after the results.", "structure": {"cell": {"a": 8.689, "b": 8.881, "c": 9.193}, "sites": [["Sc", "8l", 0, 0.2981, 0.2407], ["Sc", "8m", 0.1904, 0, 0.1729], ["Sc", "8n", 0.2822, 0.3162, 0], ["Co", "4g", 0, 0.1605, 0], ["Co", "4i", 0, 0, 0.3809], ["Ag", "2b", 0, 0.5, 0.5], ["Ag", "2d", 0.5, 0, 0.5]], "relaxed_in": "r²SCAN", "starting_structure": "a calculated one from the Alexandria database"}, "values": {"mean_charges_e": {"Sc": 1.17, "Co": -2.31, "Ag": -2.4}, "charges_of_unlike_sites_e": {"Sc1": 1.01, "Sc2": 1.24, "Sc3": 1.27, "Ag1": -2.64, "Ag2": -2.17}, "mean_basin_volumes_Å3": {"Sc": 14.8, "Co": 26.4, "Ag": 35.9}}, "ground_state": {"method": "r²SCAN", "program": "our DFT code", "energy_above_hull_meV_per_atom": 46, "magnetic_order": "antiferromagnetic", "kind_of_order_is_decided_in_this_method": false}, "notes_on_the_results": {"notes": ["The remaining notes are on the crystal's structure and ground state.", "The magnetic order is undecided, since the lowest states are too close to rank with confidence."]}, "run_times": {"this_property": ["Our DFT code, r²SCAN single point with Bader charges (36 atoms, 128 k-points, spin-polarised): 5.1 min on 16 vCPUs (AMD EPYC)."]}}